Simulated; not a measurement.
{"material": "amorphous Si₀.₈Be₀.₂O₁.₈ on 4H-SiC", "family": "amorphous insulators on GaN and silicon carbide", "design": {"channel": "4H-SiC", "host": "Si", "guest": "Be", "share": 0.2, "nitrogen": 0}, "what": "one periodic stack of amorphous Si₀.₈Be₀.₂O₁.₈ and 4H-SiC(0001), with two interfaces", "formula": "Be8C120H24O84Si152", "method": "Quenched from the melt with the learned potential PET-MAD, and partly relaxed in r²SCAN with the channel's inner planes held. The barriers use this stack's line-up, HSE06 edges for the channel, and dielectric-dependent PBE0 edges for the vibrating glass. The channel is two mirrored halves, whose backs are capped with hydrogen and face each other across a gap.", "check_against_measurements": {"summary": "Barriers for holes were compared with 18 photoemission values from three groups, mostly of simple oxides on GaN. A change of insulator within one group's values was 0.63 eV off, against 1.03 eV for predicting no change, but among the metal oxides alone it was hardly better than predicting no change. Barriers for electrons failed the same check (1.6 eV off, no better than no change), and oxynitrides, the interface's own dipole and the other properties are unchecked.", "properties": {"barrier for holes": {"bar": "missed, with an error in a change of 0.63 eV, where 0.5 was allowed and predicting no change gives 1.03", "least_change_taken_as_resolved": "0.65 eV"}}, "failed": {"barrier for electrons": "an error in a change of 1.63 eV, against a bar of 0.50 and 1.60 for predicting no change"}}, "known_limit": "Against 12 measured cases on GaN and SiC, ten of this method's conduction edges were within about 0.8 eV, as often high as low. MgO's was about 3 eV too low, and that of an oxide of Al and Ti 1.5 eV too high. So a change in the barrier for electrons between insulators was no better than predicting none.", "caveats": ["By our own rule, a cell is partly crystallised if its cations' strongest Bragg peak is over half a perfect crystal's. Glassy ones have 0.15 to 0.4 of it, and some lie between.", "The hybrid's gaps of these glasses can miss those of real films by about 2 eV either way. Silica's is 9.9 eV against a measured 8.9 (Afanas'ev and Stesmans, 2000), and MgO's barriers on GaN are 2.3 eV for holes and 0.1 for electrons, against a measured 1.2 and 2.8 (Supardan and colleagues, 2019)."], "against_photoemission": "This very pair wasn't compared. In the check's SiO₂ on 4H-SiC, the insulator's conduction edge over the channel's valence edge is 0.13 eV above one group's measured value, and the barrier for holes is 0.88 eV above one group's measured value. This design may miss by another amount.", "quench_ps": 13.8, "partly_crystallised": false, "strongest_bragg_peak_of_the_cations": 0.243, "barriers_ev": {"electrons": 2.149, "holes": 4.007}, "r2scan_gap_at_one_k_point_ev": 2.859, "largest_force_left_ev_angstrom": 0.43, "structure_from_learned_potential": {"lattice_angstrom": [[9.228, 5.328, 0.0], [-9.228, 5.328, 0.0], [0.0, 0.0, 46.523]], "sites_fractional": [["Si", 0.9996, 0.5042, 0.588], ["Si", 0.164, 0.8315, 0.5898], ["Si", 0.0005, 0.0053, 0.5897], ["Si", 0.1659, 0.3362, 0.5881], ["Si", 0.3294, 0.6674, 0.5881], ["Si", 0.3315, 0.1726, 0.5891], ["Si", 0.4955, 0.4995, 0.5871], ["Si", 0.665, 0.8364, 0.5885], ["Si", 0.4975, 0.0031, 0.5916], ["Si", 0.6649, 0.3388, 0.5894], ["Si", 0.8292, 0.6708, 0.59], ["Si", 0.8319, 0.1728, 0.5904], ["C", 0.1655, 0.6693, 0.5739], ["C", 0.331, 0.0024, 0.5775], ["C", 0.1649, 0.169, 0.5748], ["C", 0.3311, 0.5028, 0.5743], ["C", 0.4983, 0.837, 0.5766], ["C", 0.4985, 0.3346, 0.5744], ["C", 0.6639, 0.6686, 0.5754], ["C", 0.8322, 0.0045, 0.5764], ["C", 0.6639, 0.1688, 0.5768], ["C", 0.8324, 0.5053, 0.576], ["C", 0.9984, 0.8355, 0.5767], ["C", 0.9984, 0.3356, 0.5758], ["Si", 0.1664, 0.6671, 0.5344], ["Si", 0.3331, 0.0005, 0.5358], ["Si", 0.1664, 0.1668, 0.5348], ["Si", 0.3327, 0.5004, 0.5344], ["Si", 0.4997, 0.8344, 0.5354], ["Si", 0.4997, 0.3331, 0.5346], ["Si", 0.6664, 0.6669, 0.5348], ["Si", 0.8333, 0.0013, 0.5354], ["Si", 0.6658, 0.1665, 0.5357], ["Si", 0.8332, 0.5014, 0.5352], ["Si", 0.9998, 0.8334, 0.5355], ["Si", 0.9996, 0.3334, 0.5351], ["C", 0.1667, 0.5, 0.5215], ["C", 0.3333, 0.8333, 0.5215], ["C", 0.1667, 1.0, 0.5215], ["C", 0.3333, 0.3333, 0.5215], ["C", 0.5, 0.6667, 0.5215], ["C", 0.5, 0.1667, 0.5215], ["C", 0.6667, 0.5, 0.5215], ["C", 0.8333, 0.8333, 0.5215], ["C", 0.6667, 1.0, 0.5215], ["C", 0.8333, 0.3333, 0.5215], ["C", 0.0, 0.6667, 0.5215], ["C", 0.0, 0.1667, 0.5215], ["Si", 0.1667, 0.5, 0.4808], ["Si", 0.3333, 0.8333, 0.4808], ["Si", 0.1667, 1.0, 0.4808], ["Si", 0.3333, 0.3333, 0.4808], ["Si", 0.5, 0.6667, 0.4808], ["Si", 0.5, 0.1667, 0.4808], ["Si", 0.6667, 0.5, 0.4808], ["Si", 0.8333, 0.8333, 0.4808], ["Si", 0.6667, 1.0, 0.4808], ["Si", 0.8333, 0.3333, 0.4808], ["Si", 0.0, 0.6667, 0.4808], ["Si", 0.0, 0.1667, 0.4808], ["C", 0.1667, 0.6667, 0.4672], ["C", 0.3333, 0.0, 0.4672], ["C", 0.1667, 0.1667, 0.4672], ["C", 0.3333, 0.5, 0.4672], ["C", 0.5, 0.8333, 0.4672], ["C", 0.5, 0.3333, 0.4672], ["C", 0.6667, 0.6667, 0.4672], ["C", 0.8333, 0.0, 0.4672], ["C", 0.6667, 0.1667, 0.4672], ["C", 0.8333, 0.5, 0.4672], ["C", 0.0, 0.8333, 0.4672], ["C", 0.0, 0.3333, 0.4672], ["Si", 0.1667, 0.6667, 0.4267], ["Si", 0.3333, 0.0, 0.4267], ["Si", 0.1667, 0.1667, 0.4267], ["Si", 0.3333, 0.5, 0.4267], ["Si", 0.5, 0.8333, 0.4267], ["Si", 0.5, 0.3333, 0.4267], ["Si", 0.6667, 0.6667, 0.4267], ["Si", 0.8333, 0.0, 0.4267], ["Si", 0.6667, 0.1667, 0.4267], ["Si", 0.8333, 0.5, 0.4267], ["Si", 0.0, 0.8333, 0.4267], ["Si", 0.0, 0.3333, 0.4267], ["C", 1.0, 0.5, 0.4133], ["C", 0.1667, 0.8333, 0.4133], ["C", 0.0, 0.0, 0.4133], ["C", 0.1667, 0.3333, 0.4133], ["C", 0.3333, 0.6667, 0.4133], ["C", 0.3333, 0.1667, 0.4133], ["C", 0.5, 0.5, 0.4133], ["C", 0.6667, 0.8333, 0.4133], ["C", 0.5, 1.0, 0.4133], ["C", 0.6667, 0.3333, 0.4133], ["C", 0.8333, 0.6667, 0.4133], ["C", 0.8333, 0.1667, 0.4133], ["Si", 1.0, 0.5, 0.3726], ["Si", 0.1667, 0.8333, 0.3726], ["Si", 0.0, 0.0, 0.3726], ["Si", 0.1667, 0.3333, 0.3726], ["Si", 0.3333, 0.6667, 0.3726], ["Si", 0.3333, 0.1667, 0.3726], ["Si", 0.5, 0.5, 0.3726], ["Si", 0.6667, 0.8333, 0.3726], ["Si", 0.5, 1.0, 0.3726], ["Si", 0.6667, 0.3333, 0.3726], ["Si", 0.8333, 0.6667, 0.3726], ["Si", 0.8333, 0.1667, 0.3726], ["C", 0.1667, 0.6667, 0.359], ["C", 0.3333, 0.0, 0.359], ["C", 0.1667, 0.1667, 0.359], ["C", 0.3333, 0.5, 0.359], ["C", 0.5, 0.8333, 0.359], ["C", 0.5, 0.3333, 0.359], ["C", 0.6667, 0.6667, 0.359], ["C", 0.8333, 0.0, 0.359], ["C", 0.6667, 0.1667, 0.359], ["C", 0.8333, 0.5, 0.359], ["C", 0.0, 0.8333, 0.359], ["C", 0.0, 0.3333, 0.359], ["H", 0.1667, 0.6667, 0.336], ["H", 0.3333, 0.0, 0.336], ["H", 0.1667, 0.1667, 0.336], ["H", 0.3333, 0.5, 0.336], ["H", 0.5, 0.8333, 0.336], ["H", 0.5, 0.3333, 0.336], ["H", 0.6667, 0.6667, 0.336], ["H", 0.8333, 0.0, 0.336], ["H", 0.6667, 0.1667, 0.336], ["H", 0.8333, 0.5, 0.336], ["H", 0.0, 0.8333, 0.336], ["H", 0.0, 0.3333, 0.336], ["Si", 0.0002, 0.5013, 0.0011], ["Si", 0.1622, 0.8367, 0.0001], ["Si", 0.0039, 0.0035, 0.0013], ["Si", 0.1656, 0.3376, 0.998], ["Si", 0.3368, 0.6753, 0.9972], ["Si", 0.3396, 0.1743, 0.0017], ["Si", 0.5014, 0.5027, 0.9989], ["Si", 0.6732, 0.8384, 1.0], ["Si", 0.4985, 0.0073, 0.9982], ["Si", 0.671, 0.3387, 0.0026], ["Si", 0.8333, 0.6641, 0.0002], ["Si", 0.8368, 0.1683, 0.001], ["C", 0.1688, 0.6714, 0.0123], ["C", 0.3319, 0.0015, 0.0136], ["C", 0.1694, 0.1711, 0.013], ["C", 0.3344, 0.5055, 0.0117], ["C", 0.504, 0.8403, 0.0115], ["C", 0.5038, 0.3393, 0.0147], ["C", 0.6681, 0.6691, 0.0128], ["C", 0.8377, 0.0028, 0.0147], ["C", 0.6675, 0.1677, 0.0132], ["C", 0.8366, 0.5036, 0.0158], ["C", 0.9973, 0.8344, 0.0139], ["C", 0.0007, 0.3356, 0.014], ["Si", 0.1675, 0.6675, 0.0536], ["Si", 0.3332, 0.9998, 0.0541], ["Si", 0.1669, 0.1677, 0.054], ["Si", 0.3334, 0.5013, 0.053], ["Si", 0.5005, 0.8346, 0.0532], ["Si", 0.5006, 0.3348, 0.0546], ["Si", 0.6667, 0.6668, 0.0537], ["Si", 0.8342, 0.0002, 0.0547], ["Si", 0.6666, 0.1662, 0.0541], ["Si", 0.8339, 0.5007, 0.0551], ["Si", 0.9992, 0.8333, 0.0544], ["Si", 0.0002, 0.3337, 0.0542], ["C", 0.1667, 0.5, 0.0675], ["C", 0.3333, 0.8333, 0.0675], ["C", 0.1667, 1.0, 0.0675], ["C", 0.3333, 0.3333, 0.0675], ["C", 0.5, 0.6667, 0.0675], ["C", 0.5, 0.1667, 0.0675], ["C", 0.6667, 0.5, 0.0675], ["C", 0.8333, 0.8333, 0.0675], ["C", 0.6667, 1.0, 0.0675], ["C", 0.8333, 0.3333, 0.0675], ["C", 0.0, 0.6667, 0.0675], ["C", 0.0, 0.1667, 0.0675], ["Si", 0.1667, 0.5, 0.1082], ["Si", 0.3333, 0.8333, 0.1082], ["Si", 0.1667, 1.0, 0.1082], ["Si", 0.3333, 0.3333, 0.1082], ["Si", 0.5, 0.6667, 0.1082], ["Si", 0.5, 0.1667, 0.1082], ["Si", 0.6667, 0.5, 0.1082], ["Si", 0.8333, 0.8333, 0.1082], ["Si", 0.6667, 1.0, 0.1082], ["Si", 0.8333, 0.3333, 0.1082], ["Si", 0.0, 0.6667, 0.1082], ["Si", 0.0, 0.1667, 0.1082], ["C", 0.1667, 0.6667, 0.1218], ["C", 0.3333, 0.0, 0.1218], ["C", 0.1667, 0.1667, 0.1218], ["C", 0.3333, 0.5, 0.1218], ["C", 0.5, 0.8333, 0.1218], ["C", 0.5, 0.3333, 0.1218], ["C", 0.6667, 0.6667, 0.1218], ["C", 0.8333, 0.0, 0.1218], ["C", 0.6667, 0.1667, 0.1218], ["C", 0.8333, 0.5, 0.1218], ["C", 0.0, 0.8333, 0.1218], ["C", 0.0, 0.3333, 0.1218], ["Si", 0.1667, 0.6667, 0.1624], ["Si", 0.3333, 0.0, 0.1624], ["Si", 0.1667, 0.1667, 0.1624], ["Si", 0.3333, 0.5, 0.1624], ["Si", 0.5, 0.8333, 0.1624], ["Si", 0.5, 0.3333, 0.1624], ["Si", 0.6667, 0.6667, 0.1624], ["Si", 0.8333, 0.0, 0.1624], ["Si", 0.6667, 0.1667, 0.1624], ["Si", 0.8333, 0.5, 0.1624], ["Si", 0.0, 0.8333, 0.1624], ["Si", 0.0, 0.3333, 0.1624], ["C", 1.0, 0.5, 0.1758], ["C", 0.1667, 0.8333, 0.1758], ["C", 0.0, 0.0, 0.1758], ["C", 0.1667, 0.3333, 0.1758], ["C", 0.3333, 0.6667, 0.1758], ["C", 0.3333, 0.1667, 0.1758], ["C", 0.5, 0.5, 0.1758], ["C", 0.6667, 0.8333, 0.1758], ["C", 0.5, 1.0, 0.1758], ["C", 0.6667, 0.3333, 0.1758], ["C", 0.8333, 0.6667, 0.1758], ["C", 0.8333, 0.1667, 0.1758], ["Si", 1.0, 0.5, 0.2165], ["Si", 0.1667, 0.8333, 0.2165], ["Si", 0.0, 0.0, 0.2165], ["Si", 0.1667, 0.3333, 0.2165], ["Si", 0.3333, 0.6667, 0.2165], ["Si", 0.3333, 0.1667, 0.2165], ["Si", 0.5, 0.5, 0.2165], ["Si", 0.6667, 0.8333, 0.2165], ["Si", 0.5, 1.0, 0.2165], ["Si", 0.6667, 0.3333, 0.2165], ["Si", 0.8333, 0.6667, 0.2165], ["Si", 0.8333, 0.1667, 0.2165], ["C", 0.1667, 0.6667, 0.23], ["C", 0.3333, 0.0, 0.23], ["C", 0.1667, 0.1667, 0.23], ["C", 0.3333, 0.5, 0.23], ["C", 0.5, 0.8333, 0.23], ["C", 0.5, 0.3333, 0.23], ["C", 0.6667, 0.6667, 0.23], ["C", 0.8333, 0.0, 0.23], ["C", 0.6667, 0.1667, 0.23], ["C", 0.8333, 0.5, 0.23], ["C", 0.0, 0.8333, 0.23], ["C", 0.0, 0.3333, 0.23], ["H", 0.1667, 0.6667, 0.253], ["H", 0.3333, 0.0, 0.253], ["H", 0.1667, 0.1667, 0.253], ["H", 0.3333, 0.5, 0.253], ["H", 0.5, 0.8333, 0.253], ["H", 0.5, 0.3333, 0.253], ["H", 0.6667, 0.6667, 0.253], ["H", 0.8333, 0.0, 0.253], ["H", 0.6667, 0.1667, 0.253], ["H", 0.8333, 0.5, 0.253], ["H", 0.0, 0.8333, 0.253], ["H", 0.0, 0.3333, 0.253], ["O", 0.9638, 0.1577, 0.6701], ["O", 0.5179, 0.4531, 0.7159], ["O", 0.4166, 0.2384, 0.7503], ["Si", 0.1625, 0.6567, 0.6367], ["O", 0.8147, 0.4514, 0.9199], ["O", 0.1199, 0.126, 0.8792], ["Si", 0.3307, 0.3448, 0.6366], ["Si", 0.422, 0.1166, 0.9439], ["O", 0.5305, 0.1918, 0.6683], ["Si", 0.5216, 0.0414, 0.661], ["Si", 0.8836, 0.8388, 0.7007], ["O", 0.8376, 0.639, 0.9652], ["Si", 0.8428, 0.0057, 0.9516], ["Si", 0.8414, 0.2078, 0.7611], ["O", 0.3444, 0.7045, 0.9627], ["O", 0.2724, 0.0224, 0.7157], ["O", 0.7707, 0.8879, 0.8687], ["Si", 0.4746, 0.4967, 0.9297], ["Si", 0.5675, 0.3683, 0.7392], ["Si", 0.7429, 0.4194, 0.7895], ["O", 0.3314, 0.2, 0.6241], ["O", 0.6269, 0.3245, 0.8133], ["O", 0.5245, 0.7421, 0.7626], ["Be", 0.2008, 0.392, 0.9339], ["O", 0.1371, 0.6303, 0.8455], ["Si", 0.6643, 0.8443, 0.8408], ["O", 0.3779, 0.8078, 0.9069], ["O", 0.8972, 0.9153, 0.7851], ["O", 0.669, 0.8319, 0.6242], ["O", 0.8355, 0.0216, 0.9181], ["O", 0.01, 0.7993, 0.6951], ["Si", 0.3442, 0.6691, 0.9278], ["O", 0.1957, 0.7386, 0.7197], ["Be", 0.1834, 0.5827, 0.697], ["O", 0.3597, 0.9185, 0.8578], ["O", 0.0024, 0.0098, 0.6241], ["O", 0.3197, 0.3649, 0.9224], ["O", 0.4367, 0.9291, 0.7406], ["O", 0.0171, 0.5195, 0.6229], ["O", 0.0339, 0.1089, 0.8275], ["O", 0.1463, 0.7991, 0.8116], ["O", 0.4904, 0.9982, 0.6269], ["O", 0.8488, 0.8775, 0.6684], ["O", 0.6906, 0.3551, 0.968], ["O", 0.3403, 0.5848, 0.8121], ["Si", 0.9054, 0.0487, 0.8045], ["Si", 0.7944, 0.4032, 0.699], ["Be", 0.6323, 0.3229, 0.8438], ["O", 0.3434, 0.3614, 0.6703], ["O", 0.5065, 0.794, 0.8555], ["O", 0.9072, 0.1779, 0.8704], ["Si", 0.5375, 0.907, 0.7634], ["O", 0.628, 0.023, 0.8857], ["Be", 0.6209, 0.3315, 0.6531], ["O", 0.3609, 0.188, 0.9672], ["O", 0.0911, 0.863, 0.863], ["O", 0.6669, 0.3137, 0.7223], ["O", 0.9947, 0.7672, 0.751], ["O", 0.5113, 0.5038, 0.9645], ["O", 0.308, 0.6624, 0.6231], ["O", 0.4744, 0.4827, 0.6219], ["Si", 0.3337, 0.9105, 0.7139], ["Si", 0.1949, 0.826, 0.8466], ["O", 0.1862, 0.3401, 0.6232], ["O", 0.7109, 0.4708, 0.6779], ["Si", 0.7864, 0.0312, 0.886], ["O", 0.6045, 0.639, 0.6659], ["O", 0.1501, 0.0512, 0.7618], ["O", 0.5401, 0.2185, 0.921], ["O", 0.0024, 0.8851, 0.9139], ["Be", 0.0836, 0.307, 0.7218], ["O", 0.1355, 0.8444, 0.9654], ["Si", 0.0614, 0.1987, 0.8575], ["O", 0.6621, 0.3448, 0.8731], ["Si", 0.0422, 0.6238, 0.8121], ["O", 0.9275, 0.5362, 0.7162], ["O", 0.8361, 0.1909, 0.6253], ["O", 0.0778, 0.4994, 0.8016], ["Si", 0.0281, 0.7082, 0.7211], ["O", 0.9798, 0.4972, 0.9662], ["O", 0.4867, 0.6524, 0.9227], ["Be", 0.2766, 0.3716, 0.6977], ["O", 0.7075, 0.8597, 0.965], ["O", 0.6943, 0.0482, 0.759], ["O", 0.6148, 0.7182, 0.8164], ["O", 0.7469, 0.6908, 0.712], ["O", 0.9342, 0.2627, 0.7324], ["Si", 0.9883, 0.9171, 0.7575], ["O", 0.8045, 0.3275, 0.7738], ["Si", 0.1089, 0.9313, 0.9397], ["Si", 0.2586, 0.1411, 0.7358], ["O", 0.9961, 0.9989, 0.9635], ["O", 0.1943, 0.4539, 0.7069], ["O", 0.1996, 0.2393, 0.7203], ["O", 0.927, 0.9502, 0.7272], ["O", 0.6756, 0.0515, 0.6692], ["O", 0.1475, 0.3327, 0.9644], ["O", 0.6647, 0.4691, 0.7654], ["O", 0.8487, 0.3282, 0.6766], ["Si", 0.6326, 0.559, 0.6921], ["O", 0.7507, 0.99, 0.8208], ["O", 0.2714, 0.0203, 0.9263], ["O", 0.8106, 0.6847, 0.6256], ["O", 0.94, 0.1858, 0.7848], ["O", 0.1568, 0.635, 0.6701], ["O", 0.1969, 0.5249, 0.9214], ["Si", 0.8353, 0.4912, 0.9533], ["O", 0.8754, 0.5659, 0.8052], ["O", 0.6691, 0.3557, 0.6233], ["O", 0.6004, 0.4898, 0.9118], ["O", 0.4018, 0.9174, 0.6828], ["O", 0.1623, 0.8033, 0.6248], ["O", 0.4752, 0.8704, 0.797], ["Be", 0.0722, 0.9637, 0.8843], ["Si", 0.4839, 0.7174, 0.7975], ["Si", 0.7301, 0.7523, 0.6441], ["O", 0.4844, 0.0289, 0.9633], ["Si", 0.6511, 0.3732, 0.9062], ["O", 0.1525, 0.3746, 0.8476], ["Si", 0.835, 0.1843, 0.6604], ["Si", 0.467, 0.8864, 0.8781], ["O", 0.843, 0.1448, 0.9662], ["Si", 0.1864, 0.5109, 0.8282], ["Be", 0.9643, 0.0388, 0.6527]]}, "structure_after_r2scan": {"lattice_angstrom": [[9.228, 5.328, 0.0], [-9.228, 5.328, 0.0], [0.0, 0.0, 46.523]], "sites_fractional": [["Si", 0.9982, 0.4989, 0.5875], ["Si", 0.1635, 0.8266, 0.5901], ["Si", 0.0002, 0.0012, 0.5901], ["Si", 0.167, 0.3324, 0.5886], ["Si", 0.3293, 0.663, 0.5877], ["Si", 0.3321, 0.1681, 0.5885], ["Si", 0.4961, 0.4961, 0.5864], ["Si", 0.6649, 0.8304, 0.5888], ["Si", 0.4969, 0.9965, 0.5907], ["Si", 0.6635, 0.3324, 0.5893], ["Si", 0.8285, 0.6652, 0.5897], ["Si", 0.8318, 0.1665, 0.5898], ["C", 0.1648, 0.6653, 0.5739], ["C", 0.3304, 0.9977, 0.5774], ["C", 0.1645, 0.1649, 0.5751], ["C", 0.3309, 0.4989, 0.5743], ["C", 0.4989, 0.8318, 0.5764], ["C", 0.4989, 0.331, 0.5742], ["C", 0.6642, 0.6648, 0.5751], ["C", 0.8316, 0.9991, 0.5765], ["C", 0.6641, 0.164, 0.5767], ["C", 0.831, 0.5, 0.576], ["C", 0.9984, 0.8318, 0.5772], ["C", 0.9986, 0.331, 0.576], ["Si", 0.1663, 0.6667, 0.5343], ["Si", 0.3327, 0.9996, 0.5357], ["Si", 0.1661, 0.1662, 0.5349], ["Si", 0.3324, 0.4997, 0.5343], ["Si", 0.5, 0.8333, 0.5352], ["Si", 0.4998, 0.3326, 0.5344], ["Si", 0.6663, 0.6663, 0.5347], ["Si", 0.8331, 0.0001, 0.5354], ["Si", 0.6659, 0.1658, 0.5356], ["Si", 0.8328, 0.5005, 0.5351], ["Si", 0.9999, 0.8329, 0.5357], ["Si", 0.9999, 0.3326, 0.5351], ["C", 0.1667, 0.5, 0.5215], ["C", 0.3333, 0.8333, 0.5215], ["C", 0.1667, 1.0, 0.5215], ["C", 0.3333, 0.3333, 0.5215], ["C", 0.5, 0.6667, 0.5215], ["C", 0.5, 0.1667, 0.5215], ["C", 0.6667, 0.5, 0.5215], ["C", 0.8333, 0.8333, 0.5215], ["C", 0.6667, 1.0, 0.5215], ["C", 0.8333, 0.3333, 0.5215], ["C", 0.0, 0.6667, 0.5215], ["C", 0.0, 0.1667, 0.5215], ["Si", 0.1667, 0.5, 0.4808], ["Si", 0.3333, 0.8333, 0.4808], ["Si", 0.1667, 1.0, 0.4808], ["Si", 0.3333, 0.3333, 0.4808], ["Si", 0.5, 0.6667, 0.4808], ["Si", 0.5, 0.1667, 0.4808], ["Si", 0.6667, 0.5, 0.4808], ["Si", 0.8333, 0.8333, 0.4808], ["Si", 0.6667, 1.0, 0.4808], ["Si", 0.8333, 0.3333, 0.4808], ["Si", 0.0, 0.6667, 0.4808], ["Si", 0.0, 0.1667, 0.4808], ["C", 0.1667, 0.6667, 0.4672], ["C", 0.3333, 0.0, 0.4672], ["C", 0.1667, 0.1667, 0.4672], ["C", 0.3333, 0.5, 0.4672], ["C", 0.5, 0.8333, 0.4672], ["C", 0.5, 0.3333, 0.4672], ["C", 0.6667, 0.6667, 0.4672], ["C", 0.8333, 0.0, 0.4672], ["C", 0.6667, 0.1667, 0.4672], ["C", 0.8333, 0.5, 0.4672], ["C", 0.0, 0.8333, 0.4672], ["C", 0.0, 0.3333, 0.4672], ["Si", 0.1667, 0.6667, 0.4267], ["Si", 0.3333, 0.0, 0.4267], ["Si", 0.1667, 0.1667, 0.4267], ["Si", 0.3333, 0.5, 0.4267], ["Si", 0.5, 0.8333, 0.4267], ["Si", 0.5, 0.3333, 0.4267], ["Si", 0.6667, 0.6667, 0.4267], ["Si", 0.8333, 0.0, 0.4267], ["Si", 0.6667, 0.1667, 0.4267], ["Si", 0.8333, 0.5, 0.4267], ["Si", 0.0, 0.8333, 0.4267], ["Si", 0.0, 0.3333, 0.4267], ["C", 1.0, 0.5, 0.4133], ["C", 0.1667, 0.8333, 0.4133], ["C", 0.0, 0.0, 0.4133], ["C", 0.1667, 0.3333, 0.4133], ["C", 0.3333, 0.6667, 0.4133], ["C", 0.3333, 0.1667, 0.4133], ["C", 0.5, 0.5, 0.4133], ["C", 0.6667, 0.8333, 0.4133], ["C", 0.5, 1.0, 0.4133], ["C", 0.6667, 0.3333, 0.4133], ["C", 0.8333, 0.6667, 0.4133], ["C", 0.8333, 0.1667, 0.4133], ["Si", 1.0, 0.5, 0.3726], ["Si", 0.1667, 0.8333, 0.3726], ["Si", 0.0, 0.0, 0.3726], ["Si", 0.1667, 0.3333, 0.3726], ["Si", 0.3333, 0.6667, 0.3726], ["Si", 0.3333, 0.1667, 0.3726], ["Si", 0.5, 0.5, 0.3726], ["Si", 0.6667, 0.8333, 0.3726], ["Si", 0.5, 1.0, 0.3726], ["Si", 0.6667, 0.3333, 0.3726], ["Si", 0.8333, 0.6667, 0.3726], ["Si", 0.8333, 0.1667, 0.3726], ["C", 0.1667, 0.6667, 0.359], ["C", 0.3333, 0.0, 0.359], ["C", 0.1667, 0.1667, 0.359], ["C", 0.3333, 0.5, 0.359], ["C", 0.5, 0.8333, 0.359], ["C", 0.5, 0.3333, 0.359], ["C", 0.6667, 0.6667, 0.359], ["C", 0.8333, 0.0, 0.359], ["C", 0.6667, 0.1667, 0.359], ["C", 0.8333, 0.5, 0.359], ["C", 0.0, 0.8333, 0.359], ["C", 0.0, 0.3333, 0.359], ["H", 0.1667, 0.6667, 0.336], ["H", 0.3333, 0.0, 0.336], ["H", 0.1667, 0.1667, 0.336], ["H", 0.3333, 0.5, 0.336], ["H", 0.5, 0.8333, 0.336], ["H", 0.5, 0.3333, 0.336], ["H", 0.6667, 0.6667, 0.336], ["H", 0.8333, 0.0, 0.336], ["H", 0.6667, 0.1667, 0.336], ["H", 0.8333, 0.5, 0.336], ["H", 0.0, 0.8333, 0.336], ["H", 0.0, 0.3333, 0.336], ["Si", 0.9999, 0.4992, 0.0009], ["Si", 0.1629, 0.8337, 0.0005], ["Si", 0.0045, 0.0006, 0.0013], ["Si", 0.1656, 0.3353, 0.9981], ["Si", 0.3366, 0.6721, 0.9972], ["Si", 0.34, 0.1718, 0.0014], ["Si", 0.5009, 0.4997, 0.999], ["Si", 0.6724, 0.8353, 0.0], ["Si", 0.4982, 0.0041, 0.9984], ["Si", 0.6705, 0.3363, 0.0025], ["Si", 0.8327, 0.6618, 0.0002], ["Si", 0.8366, 0.1655, 0.0006], ["C", 0.169, 0.6686, 0.0122], ["C", 0.332, 0.9995, 0.0137], ["C", 0.1698, 0.169, 0.0127], ["C", 0.3345, 0.5032, 0.0117], ["C", 0.5036, 0.8376, 0.0114], ["C", 0.5035, 0.337, 0.0146], ["C", 0.6675, 0.6666, 0.0127], ["C", 0.8378, 0.0005, 0.0145], ["C", 0.6678, 0.1657, 0.0129], ["C", 0.8362, 0.5014, 0.0157], ["C", 0.9973, 0.8319, 0.0138], ["C", 0.0003, 0.3333, 0.0136], ["Si", 0.1674, 0.6669, 0.0535], ["Si", 0.3331, 0.9995, 0.0541], ["Si", 0.167, 0.1672, 0.0538], ["Si", 0.3333, 0.5008, 0.053], ["Si", 0.5004, 0.8341, 0.0532], ["Si", 0.5006, 0.3345, 0.0545], ["Si", 0.6666, 0.6663, 0.0537], ["Si", 0.8343, 0.9999, 0.0546], ["Si", 0.6667, 0.166, 0.0539], ["Si", 0.8338, 0.5004, 0.055], ["Si", 0.9989, 0.8328, 0.0544], ["Si", 0.9999, 0.3333, 0.054], ["C", 0.1667, 0.5, 0.0675], ["C", 0.3333, 0.8333, 0.0675], ["C", 0.1667, 1.0, 0.0675], ["C", 0.3333, 0.3333, 0.0675], ["C", 0.5, 0.6667, 0.0675], ["C", 0.5, 0.1667, 0.0675], ["C", 0.6667, 0.5, 0.0675], ["C", 0.8333, 0.8333, 0.0675], ["C", 0.6667, 1.0, 0.0675], ["C", 0.8333, 0.3333, 0.0675], ["C", 0.0, 0.6667, 0.0675], ["C", 0.0, 0.1667, 0.0675], ["Si", 0.1667, 0.5, 0.1082], ["Si", 0.3333, 0.8333, 0.1082], ["Si", 0.1667, 1.0, 0.1082], ["Si", 0.3333, 0.3333, 0.1082], ["Si", 0.5, 0.6667, 0.1082], ["Si", 0.5, 0.1667, 0.1082], ["Si", 0.6667, 0.5, 0.1082], ["Si", 0.8333, 0.8333, 0.1082], ["Si", 0.6667, 1.0, 0.1082], ["Si", 0.8333, 0.3333, 0.1082], ["Si", 0.0, 0.6667, 0.1082], ["Si", 0.0, 0.1667, 0.1082], ["C", 0.1667, 0.6667, 0.1218], ["C", 0.3333, 0.0, 0.1218], ["C", 0.1667, 0.1667, 0.1218], ["C", 0.3333, 0.5, 0.1218], ["C", 0.5, 0.8333, 0.1218], ["C", 0.5, 0.3333, 0.1218], ["C", 0.6667, 0.6667, 0.1218], ["C", 0.8333, 0.0, 0.1218], ["C", 0.6667, 0.1667, 0.1218], ["C", 0.8333, 0.5, 0.1218], ["C", 0.0, 0.8333, 0.1218], ["C", 0.0, 0.3333, 0.1218], ["Si", 0.1667, 0.6667, 0.1624], ["Si", 0.3333, 0.0, 0.1624], ["Si", 0.1667, 0.1667, 0.1624], ["Si", 0.3333, 0.5, 0.1624], ["Si", 0.5, 0.8333, 0.1624], ["Si", 0.5, 0.3333, 0.1624], ["Si", 0.6667, 0.6667, 0.1624], ["Si", 0.8333, 0.0, 0.1624], ["Si", 0.6667, 0.1667, 0.1624], ["Si", 0.8333, 0.5, 0.1624], ["Si", 0.0, 0.8333, 0.1624], ["Si", 0.0, 0.3333, 0.1624], ["C", 1.0, 0.5, 0.1758], ["C", 0.1667, 0.8333, 0.1758], ["C", 0.0, 0.0, 0.1758], ["C", 0.1667, 0.3333, 0.1758], ["C", 0.3333, 0.6667, 0.1758], ["C", 0.3333, 0.1667, 0.1758], ["C", 0.5, 0.5, 0.1758], ["C", 0.6667, 0.8333, 0.1758], ["C", 0.5, 1.0, 0.1758], ["C", 0.6667, 0.3333, 0.1758], ["C", 0.8333, 0.6667, 0.1758], ["C", 0.8333, 0.1667, 0.1758], ["Si", 1.0, 0.5, 0.2165], ["Si", 0.1667, 0.8333, 0.2165], ["Si", 0.0, 0.0, 0.2165], ["Si", 0.1667, 0.3333, 0.2165], ["Si", 0.3333, 0.6667, 0.2165], ["Si", 0.3333, 0.1667, 0.2165], ["Si", 0.5, 0.5, 0.2165], ["Si", 0.6667, 0.8333, 0.2165], ["Si", 0.5, 1.0, 0.2165], ["Si", 0.6667, 0.3333, 0.2165], ["Si", 0.8333, 0.6667, 0.2165], ["Si", 0.8333, 0.1667, 0.2165], ["C", 0.1667, 0.6667, 0.23], ["C", 0.3333, 0.0, 0.23], ["C", 0.1667, 0.1667, 0.23], ["C", 0.3333, 0.5, 0.23], ["C", 0.5, 0.8333, 0.23], ["C", 0.5, 0.3333, 0.23], ["C", 0.6667, 0.6667, 0.23], ["C", 0.8333, 0.0, 0.23], ["C", 0.6667, 0.1667, 0.23], ["C", 0.8333, 0.5, 0.23], ["C", 0.0, 0.8333, 0.23], ["C", 0.0, 0.3333, 0.23], ["H", 0.1667, 0.6667, 0.253], ["H", 0.3333, 0.0, 0.253], ["H", 0.1667, 0.1667, 0.253], ["H", 0.3333, 0.5, 0.253], ["H", 0.5, 0.8333, 0.253], ["H", 0.5, 0.3333, 0.253], ["H", 0.6667, 0.6667, 0.253], ["H", 0.8333, 0.0, 0.253], ["H", 0.6667, 0.1667, 0.253], ["H", 0.8333, 0.5, 0.253], ["H", 0.0, 0.8333, 0.253], ["H", 0.0, 0.3333, 0.253], ["O", 0.9514, 0.1363, 0.6729], ["O", 0.5193, 0.4331, 0.7181], ["O", 0.4204, 0.2144, 0.7528], ["Si", 0.1606, 0.6467, 0.6363], ["O", 0.8146, 0.4479, 0.9197], ["O", 0.1251, 0.0863, 0.8768], ["Si", 0.3384, 0.3409, 0.6361], ["Si", 0.4224, 0.1098, 0.944], ["O", 0.5227, 0.1616, 0.668], ["Si", 0.5122, 0.0116, 0.66], ["Si", 0.8865, 0.8107, 0.7004], ["O", 0.8362, 0.6366, 0.965], ["Si", 0.8434, 0.9989, 0.9518], ["Si", 0.8354, 0.1615, 0.7582], ["O", 0.3455, 0.6979, 0.9624], ["O", 0.3113, 0.9904, 0.7194], ["O", 0.7776, 0.8634, 0.8693], ["Si", 0.4728, 0.4867, 0.9298], ["Si", 0.568, 0.344, 0.7404], ["Si", 0.7504, 0.378, 0.7889], ["O", 0.3357, 0.1955, 0.6235], ["O", 0.6395, 0.282, 0.8134], ["O", 0.5502, 0.6926, 0.7637], ["Be", 0.2004, 0.3852, 0.9341], ["O", 0.1532, 0.5955, 0.844], ["Si", 0.6716, 0.8155, 0.8415], ["O", 0.3813, 0.7963, 0.9055], ["O", 0.9005, 0.8804, 0.7845], ["O", 0.6695, 0.8196, 0.6247], ["O", 0.8401, 0.0086, 0.918], ["O", 0.0165, 0.777, 0.6945], ["Si", 0.3453, 0.6609, 0.9278], ["O", 0.1936, 0.7076, 0.7207], ["Be", 0.1562, 0.5012, 0.6875], ["O", 0.3681, 0.8914, 0.8546], ["O", 0.0021, 0.0082, 0.6247], ["O", 0.3175, 0.3556, 0.9224], ["O", 0.4537, 0.8502, 0.7348], ["O", 0.0148, 0.5111, 0.6224], ["O", 0.0366, 0.0788, 0.8255], ["O", 0.1492, 0.7607, 0.811], ["O", 0.488, 0.9807, 0.6257], ["O", 0.8508, 0.8572, 0.6686], ["O", 0.6903, 0.3529, 0.9677], ["O", 0.3555, 0.5351, 0.8118], ["Si", 0.9069, 0.0154, 0.8028], ["Si", 0.7841, 0.3782, 0.6983], ["Be", 0.6365, 0.2952, 0.8439], ["O", 0.3633, 0.3542, 0.6698], ["O", 0.5126, 0.7658, 0.8555], ["O", 0.9167, 0.1502, 0.869], ["Si", 0.5449, 0.8481, 0.7619], ["O", 0.6353, 0.0023, 0.8833], ["Be", 0.6065, 0.3025, 0.6527], ["O", 0.3634, 0.1835, 0.9669], ["O", 0.0955, 0.8195, 0.8634], ["O", 0.6601, 0.2867, 0.7217], ["O", 0.9899, 0.7322, 0.75], ["O", 0.5091, 0.4971, 0.9645], ["O", 0.3067, 0.6548, 0.6227], ["O", 0.4784, 0.4804, 0.6213], ["Si", 0.3422, 0.8608, 0.7132], ["Si", 0.2009, 0.7893, 0.8457], ["O", 0.1914, 0.3365, 0.624], ["O", 0.6968, 0.4408, 0.6772], ["Si", 0.7928, 0.0089, 0.8855], ["O", 0.6027, 0.623, 0.6667], ["O", 0.1553, 0.0129, 0.7605], ["O", 0.5414, 0.2094, 0.9207], ["O", 0.0044, 0.8594, 0.9137], ["Be", 0.0095, 0.224, 0.704], ["O", 0.1377, 0.8377, 0.9657], ["Si", 0.0672, 0.163, 0.8561], ["O", 0.6617, 0.3366, 0.8728], ["Si", 0.055, 0.5848, 0.811], ["O", 0.9224, 0.509, 0.7142], ["O", 0.8399, 0.1755, 0.6251], ["O", 0.0968, 0.4655, 0.8001], ["Si", 0.0305, 0.6793, 0.7201], ["O", 0.9789, 0.4951, 0.966], ["O", 0.4867, 0.6427, 0.9223], ["Be", 0.2634, 0.312, 0.6957], ["O", 0.7067, 0.8545, 0.965], ["O", 0.6908, 0.001, 0.7598], ["O", 0.6279, 0.6834, 0.8189], ["O", 0.7503, 0.6616, 0.7108], ["O", 0.9018, 0.2028, 0.7269], ["Si", 0.991, 0.8846, 0.7567], ["O", 0.8056, 0.2863, 0.7709], ["Si", 0.1091, 0.9203, 0.9398], ["Si", 0.2739, 0.1015, 0.7358], ["O", 0.9968, 0.9917, 0.9629], ["O", 0.1556, 0.3726, 0.6985], ["O", 0.2156, 0.1783, 0.7144], ["O", 0.9268, 0.9206, 0.727], ["O", 0.6687, 0.0243, 0.6678], ["O", 0.1485, 0.3292, 0.9644], ["O", 0.6729, 0.4375, 0.7666], ["O", 0.8414, 0.3059, 0.6755], ["Si", 0.6234, 0.5323, 0.6922], ["O", 0.7536, 0.9561, 0.8199], ["O", 0.2713, 0.0133, 0.9263], ["O", 0.8083, 0.6714, 0.6254], ["O", 0.9425, 0.1465, 0.781], ["O", 0.1513, 0.6086, 0.6694], ["O", 0.198, 0.5178, 0.9209], ["Si", 0.8346, 0.4892, 0.9532], ["O", 0.8877, 0.5219, 0.8043], ["O", 0.6632, 0.3376, 0.6234], ["O", 0.5972, 0.4792, 0.9116], ["O", 0.396, 0.878, 0.6801], ["O", 0.1612, 0.7946, 0.6252], ["O", 0.4717, 0.8122, 0.7946], ["Be", 0.0768, 0.9253, 0.8838], ["Si", 0.498, 0.6704, 0.798], ["Si", 0.7256, 0.7343, 0.6444], ["O", 0.4837, 0.022, 0.9633], ["Si", 0.651, 0.3651, 0.906], ["O", 0.1625, 0.3386, 0.8472], ["Si", 0.822, 0.1617, 0.6594], ["Si", 0.4736, 0.8643, 0.8766], ["O", 0.8433, 0.1388, 0.9656], ["Si", 0.201, 0.4738, 0.8273], ["Be", 0.959, 0.0174, 0.654]]}, "definitions": "The barrier for holes is the channel's valence edge less the insulator's, and that for electrons is the insulator's conduction edge less the channel's. By our own rule, the glass's valence edge passes over one filled level for every 20 anions, which in oxides usually puts it 0.2 to 0.7 eV under the highest, and with nitrogen can put it further. Its conduction edge passes over up to as many empty levels that are spread over fewer than ten atoms.", "run_times": ["r²SCAN and HSE06 on the channel's crystal (8 atoms): 8 s on 16 vCPUs (Intel Xeon).", "melt, quench and vibrations of the glass with PET-MAD, 6 runs (126 atoms): 2,245 to 2,468 s each on 4 vCPUs (AMD EPYC).", "r²SCAN relaxation of the glass in the DFT code, 6 runs (126 atoms): 110 to 371 s each on 16 vCPUs (AMD EPYC).", "levels of the glass in the DFT code, once with HSE06 and twice with dielectric-dependent PBE0, 6 runs (126 atoms): 200 to 376 s each on 16 vCPUs (AMD EPYC, Intel Xeon).", "melt and quench of the insulator on the channel with PET-MAD, 10 runs (292 atoms): 697 to 2,661 s each on 16 vCPUs (AMD EPYC, Intel Xeon).", "r²SCAN relaxation of the stack in the DFT code, 10 runs (388 atoms): 176 to 300 s each on 16 vCPUs (AMD EPYC, Intel Xeon)."]}